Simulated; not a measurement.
{"molecule": "ZrH3Cl", "what": "The cross section and rate for the ionisation of chlorotrihydridozirconium by electrons, with its polarisability, in the gas", "formula": "H3ClZr", "about": "Each species is calculated as one molecule in vacuum, in its lowest form found. Molecules are chosen to fill series, and some have never been made.", "series": ["The ions of MH3Cl, in the gas", "The ions of ZrClX3, in the gas", "The ions of ZrH3X, in the gas", "The ions of ZrHₙCl, in the gas", "The ions of ZrH₄₋ₙClₙ, in the gas"], "method": {"structure": "The lowest form found of the neutral, a singlet, from starts that the learned potential OrbMol-v2 proposed. It was relaxed in ωB97X-D3(BJ), in PySCF.", "cross_section": "The binary-encounter-Bethe (BEB) model of Kim and Rudd (Phys. Rev. A 50, 3954), a formula with no fitted constant, on the binding and kinetic energies of Hartree–Fock orbitals from PySCF 2.15.1. Those are in def2-TZVP. The level with the largest share (100%) of the orbital that ωB97X-D3(BJ)'s ion lacks is moved to ωB97M-V's vertical ionisation energy, as is any that lies above that, and the others keep Hartree–Fock's energies, which are often too deep. The rates depend strongly on those levels, so they're rougher than the peak. It's the total over all the ions that a collision gives, but leaves out excitation followed by autoionisation. Orbitals of like energies are listed together. Atoms beyond Ne have that basis uncontracted, and SBKJC core potentials, after Huo and Kim (Chem. Phys. Lett. 319, 576). Ionisation from those cores is left out.", "on_G₀W₀'s_levels": "The same sum, on ωB97X-D3(BJ)'s orbitals in that basis, with their binding energies from PySCF's G₀W₀ (density-fitted, by analytic continuation), and with no level moved. Each estimates a band of the photoelectron spectrum, without spin–orbit coupling, though beyond about 20 eV a real band often breaks up into satellites. Levels that DFT puts deeper than 40 eV only keep DFT's energies, and are marked so. A level's make-up is Löwdin's, in the free atoms' orbitals.", "dipole_and_polarisability": "ωB97M-V without its VV10 term, in PySCF, with all electrons in x2c-TZVPPall and diffuse functions. The polarisability is the electronic part alone, from the dipole in small static fields."}, "checks_against_measurements": ["On 1 measured peak cross section of a transition metal's compound, BEB on Hartree–Fock's levels is off by 0.30 Å² (2.0%), but that is too few to judge. BEB on G₀W₀'s levels is off by 9.7%.", "The rates, and the cross sections away from the peak, aren't checked.", "On 23 measured first photoelectron bands of transition metals' compounds (mostly closed shells), G₀W₀ is off by a mean of 0.25 eV (2.6%) and at most 0.7 eV, which passes the limit of 5% that was set beforehand. Their deeper levels aren't checked.", "On 16 measured polarisabilities (of hydrides, halides, three metallocenes and OsO4), ωB97M-V is off by a mean of 0.31 Å³ (3.6%), which passes the limit of 6% that was set beforehand, as do its trends. It had no case like this one, so this counts as unchecked."], "vertical_ionisation_energy_eV": {"ωB97M-V": 11.12, "PBE0-D3(BJ)": 10.8, "r²SCAN-D4": 10.62, "B2GP-PLYP-D3(BJ)": 11.06, "CCSD(T)": 11.07}, "Hartree–Fock_orbitals_[binding_eV,kinetic_eV,electrons]": [[12.0, 20.1, 4, "moved to the ionisation energy"], [12.5, 15.1, 2], [13.3, 22.3, 4], [14.3, 25.5, 2], [29.3, 16.3, 2], [42.9, 41.0, 6], [70.4, 27.8, 2]], "BEB_cross_section_Å²": {"12 eV": 0.228, "15 eV": 1.61, "20 eV": 4.11, "30 eV": 6.93, "50 eV": 8.77, "70 eV": 8.99, "100 eV": 8.53, "200 eV": 6.54, "500 eV": 3.74, "1000 eV": 2.25}, "its_peak": {"eV": 65, "Å²": 9.0}, "BEB_rate_coefficient_for_Maxwellian_electrons_m³_per_s": {"kT = 2 eV": {"value": 2.1e-16, "with_the_methods'_highest_and_lowest_ionisation_energies": [2.1e-16, 2.7e-16]}, "kT = 3 eV": {"value": 2e-15, "with_the_methods'_highest_and_lowest_ionisation_energies": [2e-15, 2.3e-15]}, "kT = 5 eV": {"value": 1.4e-14, "with_the_methods'_highest_and_lowest_ionisation_energies": [1.4e-14, 1.5e-14]}, "kT = 10 eV": {"value": 7e-14, "with_the_methods'_highest_and_lowest_ionisation_energies": [7e-14, 7.4e-14]}}, "on_G₀W₀'s_levels": {"G₀W₀_levels_[binding_eV,kinetic_eV,electrons,make-up]": [[11.2, 21.2, 4, "62% H 1s, 30% Zr 4d"], [11.7, 15.5, 2, "61% H 1s, 25% Zr 5s"], [12.6, 22.8, 4, "87% Cl 3p"], [13.4, 25.9, 2, "85% Cl 3p"], [24.8, 16.3, 2, "90% Cl 3s"], [38.3, 40.8, 6, "98% Zr 4p"], [62.1, 27.9, 2, "97% Zr 4s", "DFT's"]], "BEB_cross_section_Å²": {"12 eV": 0.228, "15 eV": 1.9, "20 eV": 4.51, "30 eV": 7.46, "50 eV": 9.41, "70 eV": 9.63, "100 eV": 9.12, "200 eV": 6.97, "500 eV": 3.98, "1000 eV": 2.38}, "its_peak": {"eV": 65, "Å²": 9.64}, "BEB_rate_coefficient_for_Maxwellian_electrons_m³_per_s": {"kT = 2 eV": 2.4e-16, "kT = 3 eV": 2.3e-15, "kT = 5 eV": 1.5e-14, "kT = 10 eV": 7.6e-14}, "agreement": "Its first level, at 11.21 eV, is 1% above ωB97M-V's vertical ionisation energy without its spin–orbit shift. Its peak is 7% above that on Hartree–Fock's levels, and its rate at kT = 3 eV is 13% above theirs."}, "in_ωB97M-V": {"dipole_moment_D": 0.6, "mean_polarisability_Å³": 9.29}, "atoms_in_ωB97X-D3(BJ)_Å": "Zr 0.000 0.000 0.000; H 0.359 -1.681 -0.658; H -1.802 0.164 0.337; H 0.521 1.271 -1.226; Cl 1.179 0.319 1.965", "run_times": ["ωB97X-D3(BJ) relaxations of a neutral species, with its vibrations, and its single points in four functionals and with spin–orbit coupling, and its ions at that structure, its Hartree–Fock orbitals and its dipole in small fields, in PySCF (5 atoms): 172 s on 4 vCPUs (AMD EPYC).", "ωB97X-D3(BJ) single points of a neutral and its cation, with the neutral's Hartree–Fock orbitals and G0W0 levels, in PySCF (5 atoms): 26 s on 4 vCPUs (Intel Xeon)."]}